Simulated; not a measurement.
{"formula": "Y2SbS", "space_group": "R-3m", "property": "relaxed structure and formation energy", "method": {"name": "r²SCAN+rVV10", "program": "our DFT code"}, "notes": ["A learned potential took the relaxation's first steps, and DFT finished it. No distortion of lower symmetry was looked for, except any that an order of spins or orbitals brings, so the crystal may be unstable against one.", "The values with spin–orbit coupling rest on a further run, with no atom moved. All the others leave it out.", "The hull is built from a list of measured and predicted phases of these elements, in the same method. Most of those were relaxed by a learned potential and then loosely by DFT, which in a few left the potential's cell as it was.", "In our tests the cohesive energies of 22 transition metals missed by 0.4 eV per atom on average, and a compound carries its elements' errors in proportion.", "The states at the Fermi level are averaged over about 0.1 eV.", "The formation energy is relative to hcp Y (ferromagnetic in r²SCAN+rVV10, unlike the real metal; the moments lower that metal by about 40 meV per Y atom), rhombohedral Sb and orthorhombic S₈.", "Our list of phases has no other structure of this formula, so none was compared."], "values": {"formation_energy_eV_per_atom": -1.808, "energy_above_hull_meV_per_atom": 49, "cohesive_energy_eV_per_atom": 5.45, "band_gap_eV": 0.0, "states_at_fermi_level_per_eV_per_atom": 0.39, "unenhanced_sommerfeld_coefficient_mJ_per_K2_per_mol_of_atoms": 0.92, "density_g_per_cm3": 5.5, "volume_Å3_per_atom": 25.05, "magnetic_order": "none", "formation_energy_with_spin_orbit_eV_per_atom": -1.809, "band_gap_with_spin_orbit_eV": 0.0, "states_at_fermi_level_with_spin_orbit_per_eV_per_atom": 0.39, "dimensions_of_bonding": 3, "is_polar": false, "nearest_neighbours_Å": {"Y–S": 2.84, "Y–Sb": 3.02}, "neighbours": {"Y": "3 S at 2.84 Å and 3 Sb at 3.02 Å", "Sb": "6 Y at 3.02 Å [octahedron, angles 86 to 94°]", "S": "6 Y at 2.84 Å [SY₆ octahedron, angles 87 to 93°]"}, "shortest_distances_of_other_pairs_Å": {"Y–Y": 3.89}, "lowest_mixture_of_other_formulas": [{"formula": "YS", "space_group": "Fm-3m", "share_of_atoms": 0.5, "formation_energy_eV_per_atom": -2.308, "structure_is_from": "the Materials Project"}, {"formula": "YSb", "space_group": "Fm-3m", "share_of_atoms": 0.5, "formation_energy_eV_per_atom": -1.405, "structure_is_from": "the Materials Project"}], "energy_above_that_mixture_meV_per_atom": 49}, "structure": {"cell": {"a": 4.132, "c": 20.326}, "sites": [["Y", "6c", 0, 0, 0.2423], ["Sb", "3a", 0, 0, 0], ["S", "3b", 0, 0, 0.5]], "relaxed_in": "r²SCAN+rVV10", "before_relaxation": {"source": "a calculated one from the Alexandria database", "space_group": "R-3m", "cell": {"a": 4.148, "c": 20.503}, "sites": [["Y", "6c", 0, 0, 0.2417], ["Sb", "3a", 0, 0, 0], ["S", "3b", 0, 0, 0.5]]}}, "repeats": [{"of": "relaxation and ground state", "report": ["VASP relaxed Y₂SbS again in r²SCAN+rVV10, from our DFT code's structure but with its own starting spins, with VASP's own PAW files and energies of the elements. Our DFT code's values are in brackets.", "It has space group R-3m, with a = 4.137 Å (4.132 Å), c = 20.316 Å (20.326 Å), and no atom shifted by more than 0.001 Å within the cell.", "Formation energy: −1.805 eV per atom (−1.808).", "Volume: 25.09 Å³ per atom (25.05).", "Gap: 0.00 eV (0.00)."], "run_times": {"this_calculation": ["The learned potential PET-OMat, finite-difference Hessian to precondition DFT's relaxation, 3 runs (4 atoms): 7 to 11 s each on 4 vCPUs (Intel Xeon), summing to 27 s."]}}], "notes_on_the_results": {"notes": ["Through its 3 S, Y shares edges with 3 Y, and corners with 9 Y (Y–S–Y 93 to 180°). That count leaves out Sb.", "The relaxed crystal is itself among the listed phases, one built by analogy with a form of Y₂AsS.", "No lower state came from starting with parallel spins."], "on_the_method": {"known_error": "On compounds with a large volume per atom in our tests, it missed measured formation enthalpies by 0.06 eV per atom and volumes by 1.7% on average. Its competing phases and elements may have used any of our builds. Put on one zero, their energies agreed within 0.13 meV per atom in nine of ten, but about one magnetic run in fifty ended in another state."}}, "run_times": {"relaxation_and_ground_state": ["The learned potential PET-MAD, first guess at the structure, which DFT may not use (4 atoms): 11 s on 4 vCPUs (Intel Xeon).", "Our DFT code, r²SCAN+rVV10 single point, 4 runs (4 atoms): from 6 s (392 k-points, light settings) to 9 s (392 k-points, spin-polarised, light settings) on 4 vCPUs (AMD EPYC), summing to 30 s.", "Our DFT code, r²SCAN+rVV10 relaxation (4 atoms, 392 k-points, 5 steps): 9 s on 4 vCPUs (AMD EPYC).", "Our DFT code, r²SCAN+rVV10 relaxation (4 atoms, 2,048 k-points, 4 steps): 11 s on 16 vCPUs (AMD EPYC).", "Our DFT code, r²SCAN+rVV10 single point with band energies (4 atoms, 500 k-points, bands at 213 k-points): 11 s on 4 vCPUs (AMD EPYC).", "Our DFT code, r²SCAN+rVV10 single point with density of states (4 atoms, 1,372 k-points): 11 s on 4 vCPUs (AMD EPYC).", "Our DFT code, r²SCAN+rVV10+SOC single point with density of states (4 atoms, 1,372 k-points): 13 s on 16 vCPUs (AMD EPYC).", "Together these used 11 vCPU-minutes."]}}